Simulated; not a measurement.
{"film": "amorphous Al₂O₃", "gas": "N₂", "method": "Plane-wave PAW DFT in VASP 6.6.1, at Γ, in fixed periodic cells with one neutral molecule or atom of the gas. The learned potential PET-MAD-S 1.6, with D3, proposed the sites and paths, and chose the optimiser's steps. Any structure here was then relaxed on r²SCAN+rVV10's own forces, with a cutoff of 400 eV and VASP's standard PAW datasets for most non-metals. Those settings also gave the vibrations, and leave multiple bonds such as N₂'s about 1% too long. Energies are single points at those structures, with more accurate datasets and a cutoff of 600 eV, in r²SCAN+rVV10, rev-vdW-DF2, PBE0-D3(BJ) and r²SCAN. The last lacks long-range dispersion, and any of them may prefer another site or path than the first's. Spin is assumed to be absent. Energies have no zero-point or thermal term, unless they say so.", "cells": "The film is modelled by 6 periodic cells, with no surface, which were chosen from 8 for a low energy and a wide gap. First the learned potential PET-MAD-S 1.6 quenched them from the melt at a median of about 60 K/ps, with springs to keep hot anions from pairing. r²SCAN, in an earlier build of our DFT code, then aged each by keeping whichever of over 100 local disturbances lowered it, and r²SCAN+rVV10 relaxed it to zero stress. This case tried 5 of them, with their atoms relaxed again in VASP.", "check_against_measurements": "This case has no verdict of its own. r²SCAN+rVV10's medians, with zero-point energy, were compared with measurements by marks that were set beforehand. For He, Ne, H₂, O₂, Ar and N₂ in plain, melt-quenched amorphous SiO₂ they're 0.07 eV from silica glass's heats of solution on average, and five bind too strongly. That passes the mark of 0.1 eV, but is 64% of their mean size, so it shows little more than that they're small. SiO₂ of ordinary density that was built by bond switching does the same.", "known_errors": "These are in r²SCAN+rVV10, with percentages of the values' mean size. A case's cells scatter by 0.12 eV (33%) on average, as a standard deviation, so a median of five is itself rough. In cells of 22 films, nearly all of light elements, eight k-points, relaxing at the final settings, or single points in a second code (our DFT code) each moved the value by at most 0.006 eV (under 2%) on average, as did eight copies of the cell with one molecule, in the learned potential. A harder search from another seed found a site more than 0.05 eV lower in 1 of 30 cells, by 0.38 eV (57% of that one).", "film_alone": {"atoms_in_a_cell": {"Al": 44, "O": 66}, "density_g_per_cm3": 3.18, "median_gap_at_Γ_eV": {"r²SCAN+rVV10": 4.31, "rev-vdW-DF2": 3.71, "PBE0-D3(BJ)": 6.23, "r²SCAN": 4.39}}, "definitions": "A cell's energy of solution is that of moving one molecule or atom from the vacuum to the lowest site found in that cell, and is negative where it binds. The gas has to stay whole, with no new covalent bond, though it may bind to a metal's ion, and H₂O, NH₃, HF and H₂ to any cation. The potential relaxed it from dozens of starts in each cell, and r²SCAN+rVV10 from the lowest few of those. A real film also has rare sites that cells so small lack, which could hold the first of a gas more tightly. The gas's vibrations are harmonic, with the film held. One whose force constant is negative or under 0.05 eV/Å² is listed as soft, and is raised to that wherever it's used. The film's strain energy is that of its atoms as they stand, with the gas taken away, minus the relaxed film's. Two of the film's atoms count as bonded up to 0.33 Å beyond their covalent radii's sum, but not a metal to a metal, Si or Ge, nor two cations that only share an edge. A bond is listed as broken or made only if their distance also changes by more than 0.5 Å.", "cells_with_a_value": 5, "doubts": ["Some of these results are doubtful; see the notes after them."], "free_gas_in_r²SCAN+rVV10": {"bonds_Å": [1.111], "wavenumbers_per_cm": [2500]}, "median_energy_of_solution_eV": {"r²SCAN+rVV10": 0.73, "rev-vdW-DF2": 1.0, "PBE0-D3(BJ)": 0.81, "r²SCAN": 1.06}, "methods_with_dispersion_agree": {"on_the_sign": true, "spread_eV": 0.27, "as_a_percent_of_r²SCAN+rVV10's": 37}, "r²SCAN+rVV10's_median_with_the_gas's_zero-point_energy_eV": 0.8, "by_cell": {"cell 1": {"energy_above_the_free_gas_eV": {"r²SCAN+rVV10": 0.9, "rev-vdW-DF2": 1.0, "PBE0-D3(BJ)": 0.92, "r²SCAN": 1.25}, "r²SCAN+rVV10": {"zero-point_energy_above_the_free_gas's_eV": 0.06, "gas's_wavenumbers_per_cm": [50, 160, 190, 260, 300, 2470], "gas's_bonds_Å": [1.112], "nearest_contacts_Å": "N···O 2.36, N···O 2.59, N···O 2.66, N···O 2.81, N···O 2.85, N···O 2.92", "gas's_Bader_charge": -0.08, "from_its_centre_to_the_untouched_film's_nearest_atom_Å": 2.16, "film's_largest_move_Å": "O 0.28", "film's_strain_energy_eV": 0.35, "film's_bonds_changed": "none", "gas's_atoms_from_its_centre_Å": "N 0.02 0.22 0.51; N -0.02 -0.22 -0.51", "film's_atoms_within_4_Å_of_that_centre": "O -1.65 1.80 -0.06; O 2.47 -0.73 0.01; O -1.17 -2.46 0.37; Al 2.74 0.30 -1.42; Al 2.03 -2.29 -0.70; Al -2.29 1.41 -1.63; O 1.67 1.35 -2.32; O -0.04 -1.36 2.87; O 2.22 0.61 2.20; Al -2.56 1.35 1.44; O -3.16 -0.27 0.64; Al -0.09 -2.76 1.78; O 0.71 -2.78 -1.72; O -1.00 1.56 -2.82; Al -1.03 -2.91 -1.35; O 1.50 -2.99 0.98; Al 1.10 -0.06 3.36; Al -2.94 -2.03 0.61; O -1.46 -1.86 -2.75; O 2.38 2.76 0.17; O 2.52 -1.12 -2.46; Al -1.11 3.52 0.30; Al -1.28 -0.12 -3.51; O -2.90 0.01 -2.43; Al 2.31 2.39 1.92; O -0.10 3.62 -1.29; Al 3.53 -0.61 1.42; Al 0.46 2.70 -2.85; O 0.42 -0.59 -3.90"}}, "cell 2": {"energy_above_the_free_gas_eV": {"r²SCAN+rVV10": 0.68, "rev-vdW-DF2": 1.01, "PBE0-D3(BJ)": 0.68, "r²SCAN": 1.02}, "r²SCAN+rVV10": {"zero-point_energy_above_the_free_gas's_eV": 0.06, "gas's_wavenumbers_per_cm": [140, 190, 230, 240, 270, 2460], "gas's_bonds_Å": [1.113], "nearest_contacts_Å": "N···Al 2.45, N···O 2.62, N···O 2.64, N···O 2.65, N···O 2.73, N···O 2.77", "gas's_Bader_charge": -0.12, "from_its_centre_to_the_untouched_film's_nearest_atom_Å": 1.64, "film's_largest_move_Å": "Al 1.46", "film's_strain_energy_eV": 0.36, "part_of_that_which_stays_once_the_film_is_relaxed_without_the_gas_eV": 0.27, "film's_bonds_changed": {"broken": {"Al–O": 3}, "made": {"Al–O": 5}}, "gas's_atoms_from_its_centre_Å": "N 0.04 -0.53 -0.18; N -0.04 0.53 0.18", "film's_atoms_within_4_Å_of_that_centre": "O 0.53 -0.08 -2.71; O -1.58 -0.30 2.27; O 2.45 -1.33 0.53; O -2.71 0.64 -0.60; Al -0.03 -1.67 -2.34; O 2.39 1.58 0.41; O 1.45 0.20 2.49; Al 0.01 -0.55 3.02; Al -0.22 1.56 -2.65; Al -2.88 0.24 1.12; O -0.10 -2.18 2.25; O -1.74 -1.71 -1.97; O -1.05 2.69 -1.55; Al 3.36 0.11 0.02; O 1.23 -2.66 -1.68; Al -2.68 -0.23 -2.10; Al -2.33 2.47 -0.36; Al 1.83 2.01 2.09; O -2.49 1.97 1.36; Al 1.90 -2.88 -0.14; O 0.21 2.79 2.13; O 1.48 2.24 -2.36; O 3.16 0.02 -1.76; Al -1.90 -2.23 2.15; Al 2.18 2.83 -0.86; O -1.83 0.86 -3.12; O -3.26 -1.55 0.95; Al 2.79 -1.11 2.44; Al -1.46 2.61 2.62"}}, "cell 3": {"energy_above_the_free_gas_eV": {"r²SCAN+rVV10": 0.73, "rev-vdW-DF2": 0.91, "PBE0-D3(BJ)": 0.81, "r²SCAN": 1.06}, "r²SCAN+rVV10": {"zero-point_energy_above_the_free_gas's_eV": 0.07, "gas's_wavenumbers_per_cm": [160, 220, 240, 270, 330, 2470], "gas's_bonds_Å": [1.112], "nearest_contacts_Å": "N···Al 2.14, N···O 2.41, N···O 2.45, N···Al 2.50, N···O 2.66, N···O 2.69", "gas's_Bader_charge": -0.18, "from_its_centre_to_the_untouched_film's_nearest_atom_Å": 2.32, "film's_largest_move_Å": "O 0.33", "film's_strain_energy_eV": 0.35, "film's_bonds_changed": "none", "gas's_atoms_from_its_centre_Å": "N -0.13 0.13 0.52; N 0.13 -0.13 -0.52", "film's_atoms_within_4_Å_of_that_centre": "O 1.95 1.27 -1.25; Al -1.21 1.13 2.07; O -1.27 2.29 0.69; O -2.17 -1.57 -0.46; Al -1.23 -1.69 -1.93; Al 1.17 -2.71 -0.12; O 1.99 -1.85 1.35; O 0.37 -2.50 -1.77; O -1.56 -0.51 2.67; O -1.24 1.99 -2.09; O 0.29 1.07 3.01; Al 2.49 -0.12 -2.02; O 2.63 -1.58 -1.04; O 1.32 2.73 1.17; Al -2.38 2.12 -0.73; O -0.36 -3.17 0.73; O -1.35 -0.37 -3.02; Al 2.34 2.53 -0.21; Al -0.08 0.90 -3.37; O -3.48 0.92 -0.10; O 1.35 -0.27 -3.38; Al -2.17 -2.81 0.89; Al 1.69 2.06 2.77; Al -0.22 3.80 0.78; Al 3.53 -1.59 0.47; Al -3.87 -0.78 -0.01"}}, "cell 4": {"energy_above_the_free_gas_eV": {"r²SCAN+rVV10": 0.55, "rev-vdW-DF2": 0.7, "PBE0-D3(BJ)": 0.61, "r²SCAN": 0.9}, "r²SCAN+rVV10": {"zero-point_energy_above_the_free_gas's_eV": 0.08, "gas's_wavenumbers_per_cm": [190, 200, 240, 270, 350, 2470], "gas's_bonds_Å": [1.112], "nearest_contacts_Å": "N···Al 2.24, N···O 2.38, N···O 2.47, N···O 2.58, N···O 2.74, N···O 2.77", "gas's_Bader_charge": -0.13, "from_its_centre_to_the_untouched_film's_nearest_atom_Å": 2.38, "film's_largest_move_Å": "O 0.22", "film's_strain_energy_eV": 0.25, "film's_bonds_changed": "none", "gas's_atoms_from_its_centre_Å": "N -0.53 0.04 -0.16; N 0.53 -0.04 0.16", "film's_atoms_within_4_Å_of_that_centre": "O -0.56 0.36 -2.51; O -1.76 -1.71 1.08; O 0.92 2.22 1.34; Al -2.19 0.28 -1.64; O 0.12 -2.24 -1.84; O -1.67 1.42 1.92; Al -2.00 -0.33 2.20; O -0.45 -1.04 2.92; O 0.90 -2.87 0.97; Al 1.39 -2.75 -0.73; O 2.69 -1.52 -0.77; O 2.38 -0.54 2.26; O -2.77 1.72 -0.76; Al -0.51 -2.62 2.05; Al 2.22 1.28 2.22; Al 3.24 -0.71 0.72; Al -0.32 2.22 2.62; Al 0.89 3.35 0.04; O 3.25 1.03 0.67; O -3.02 -1.28 -1.24; Al -0.24 2.04 -2.90; O 0.49 3.17 -1.73; Al -0.12 -1.21 -3.49; O 3.14 0.88 -1.99; O -3.63 0.07 1.32; Al -3.26 1.84 1.04; O 0.83 1.30 3.58; Al -3.12 -2.43 0.19"}}, "cell 5": {"energy_above_the_free_gas_eV": {"r²SCAN+rVV10": 1.38, "rev-vdW-DF2": 1.42, "PBE0-D3(BJ)": 1.49, "r²SCAN": 1.75}, "r²SCAN+rVV10": {"zero-point_energy_above_the_free_gas's_eV": 0.08, "gas's_wavenumbers_per_cm": [170, 220, 230, 260, 380, 2470], "gas's_bonds_Å": [1.112], "nearest_contacts_Å": "N···Al 2.20, N···O 2.37, N···O 2.56, N···O 2.57, N···O 2.59, N···Al 2.63", "gas's_Bader_charge": -0.16, "from_its_centre_to_the_untouched_film's_nearest_atom_Å": 2.35, "film's_largest_move_Å": "O 0.36", "film's_strain_energy_eV": 0.48, "film's_bonds_changed": "none", "gas's_atoms_from_its_centre_Å": "N -0.37 0.37 0.17; N 0.37 -0.37 -0.17", "film's_atoms_within_4_Å_of_that_centre": "O 0.45 2.21 1.43; O 1.93 1.60 -1.03; O -1.37 -1.17 -2.03; O -0.29 -2.43 1.20; Al -1.40 2.28 0.54; O -2.46 -1.13 0.47; Al -2.58 -0.33 -1.08; O 1.21 -0.13 2.59; O -0.20 1.25 -2.59; Al 0.12 -1.47 2.59; O -2.48 1.42 -0.85; Al 2.59 0.00 -1.60; Al -0.08 -0.40 -3.13; Al 2.09 2.29 0.66; O 2.80 -1.40 -0.55; O 1.57 -0.94 -2.75; O -2.40 1.42 1.86; Al 0.64 2.64 -1.99; O -1.33 -0.58 3.06; Al 0.37 1.48 3.08; O 0.61 -3.05 -1.47; O -0.73 3.29 -0.91; Al -2.85 -0.30 2.03; Al 0.69 -3.50 0.20; Al -2.14 -2.80 1.30; Al -0.88 -2.82 -2.36; O 3.34 1.27 1.49"}}}, "notes_on_the_results": {"doubts": ["The gas broke up or bonded to the film in 41 of the learned potential's 1254 relaxations to a site. Those runs are left out. Many starts force it into tight places, so that share isn't a likelihood. Such a reaction could hold it more tightly, or carry it through in another form."]}, "run_times": ["r²SCAN+rVV10 relaxation and vibrations of the free gas, in VASP (2 atoms): 443 s on 16 vCPUs (Intel Xeon).", "single points in r²SCAN+rVV10, then rev-vdW-DF2, then r²SCAN, then PBE0-D3(BJ), in VASP, 16 runs (2 to 112 atoms): 156 to 1,920 s each on 16 vCPUs (AMD EPYC, Intel Xeon).", "r²SCAN+rVV10 relaxation of the film alone, in VASP, 12 runs (110 atoms): 95 to 888 s each on 16 vCPUs (AMD EPYC, Intel Xeon).", "the search for sites and paths with the learned potential PET-MAD-S 1.6, 5 runs (112 atoms): 10,651 to 11,477 s each on 16 vCPUs (AMD EPYC).", "r²SCAN+rVV10 relaxation of the gas at a site, in VASP, 10 runs (112 atoms): 146 to 333 s each on 16 vCPUs (AMD EPYC, Intel Xeon).", "r²SCAN+rVV10 search for the saddle at a top, in VASP, 43 runs (112 atoms): 265 to 2,041 s each on 16 vCPUs (AMD EPYC, Intel Xeon).", "r²SCAN+rVV10 relaxations from both sides of the highest top, in VASP, 5 runs (112 atoms): 604 to 1,536 s each on 16 vCPUs (AMD EPYC, Intel Xeon).", "single points in r²SCAN+rVV10, in VASP, 10 runs (110 atoms): 158 to 246 s each on 16 vCPUs (AMD EPYC, Intel Xeon).", "r²SCAN+rVV10 vibrations of the gas in the held film, in VASP, 10 runs (112 atoms): 461 to 732 s each on 16 vCPUs (AMD EPYC, Intel Xeon)."]}